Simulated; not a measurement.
{"formula": "Ti5TaIn4", "space_group": "P4/mmm", "property": "magnetic ground state among collinear orders", "method": {"name": "r²SCAN", "program": "dft", "known_error": "On metals with no moment on V to Ni or in an f shell in our tests, it told rightly whether a magnet has a net moment or is an antiferromagnet in 4 of 7, gave moments to 7 of 18 that have no magnetic order, and made weak magnets' moments several times too large. Its competing phases and elements may have used any of our builds. Put on one zero, their energies agreed within 0.13 meV per atom in nine of ten, but about one magnetic run in fifty ended in another state."}, "notes": ["The moments are spins alone, and a site's is that within a sphere whose radius is about 0.4 of its atom's shortest bond.", "A label such as Ti1 counts that element's sites, in the structure's order.", "The values with spin–orbit coupling rest on a further run, with no atom moved and the spins started along c. All the others leave it out.", "r²SCAN can give a metal moments that are too large, or that the real one lacks, and can choose the wrong order."], "caution": "Some of these results are doubtful; see the notes after them.", "values": {"magnetic_order": "antiferromagnetic", "kind_of_order_is_decided_in_this_method": true, "net_moment_μB_per_formula_unit": 0.0, "site_moments_μB": {"Ti1": [0.78, -0.78], "Ti2": [0.89, -0.89], "Ti3": [0.08, -0.08]}, "with_spin_orbit": {"sizes_of_spin_moments_μB": {"Ti": {"from": 0.05, "to": 0.91}}}, "without_it_on_the_same_k_points": {"sizes_of_spin_moments_μB": {"Ti": {"from": 0.05, "to": 0.91}}}, "list_of_orders": [{"order": "spins opposed in all of the Ti1–Ti1 pairs at 2.97 Å, all of the Ti3–Ti3 pairs at 2.97 Å, all at 4.05 Å and all of the Ti1–Ti2 pairs at 4.29 Å", "energy_meV_per_magnetic_atom": -8.1}, {"order": "the ground state's order (spins opposed in half of the Ti1–Ti1 pairs at 2.97 Å and all of the Ti1–Ti2 pairs at 4.29 Å)", "energy_meV_per_magnetic_atom": -7.7}, {"order": "spins opposed in half of the Ti1–Ti1 pairs at 2.97 Å, half of the Ti3–Ti3 pairs at 2.97 Å, none at 4.05 Å and none of the Ti1–Ti2 pairs at 4.29 Å", "energy_meV_per_magnetic_atom": -6.9}, {"order": "parallel spins (0.2 to 0.5 μB on only 3/5 of the Ti)", "energy_meV_per_magnetic_atom": 0}]}, "structure": {"cell": {"a": 2.966, "c": 21.591}, "sites": [["Ti", "1a", 0, 0, 0], ["Ti", "2g", 0, 0, 0.2014], ["Ti", "2g", 0, 0, 0.4059], ["Ta", "1d", 0.5, 0.5, 0.5], ["In", "2h", 0.5, 0.5, 0.1005], ["In", "2h", 0.5, 0.5, 0.3019]], "relaxed_in": "r²SCAN", "starting_structure": "a calculated one from the Alexandria database"}, "ground_state": {"method": "r²SCAN", "program": "dft", "energy_above_hull_meV_per_atom": 43}, "notes_on_the_results": {"notes": ["By their coarse meshes of k-points, the list's energies can be several meV off.", "Spins are opposed in half of the Ti1–Ti1 pairs at 2.97 Å and in half of the Ti2–Ti2 pairs at 2.97 Å.", "This is the lowest state found from 13 collinear starts. The list's distances and energies, per magnetic atom, are from rougher runs with fewer k-points, on the structure relaxed from parallel spins. With the two compared states relaxed and with the full k-points, this state lies 11.2 meV per magnetic atom below the state that parallel spins led to. The order that is lowest in the list has no final run to set against this one, so the pattern of the opposed spins is in doubt. The list leaves out further states, from −5.9 up. The atoms that count as magnetic here are 3/5 of the Ti.", "In its magnetic order, a distortion strains the crystal by up to 0.3%, which is averaged out in the structure that is given."]}}